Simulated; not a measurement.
{"formula": "InSiPo", "space_group": "R-3m", "property": "relaxed structure and formation energy", "method": {"name": "r²SCAN+rVV10", "program": "our DFT code", "known_error": "On layered crystals in our tests, it missed measured formation enthalpies by 0.08 eV per atom and volumes by 1.9% on average."}, "notes": ["The hull is built from a list of measured and predicted phases of these elements, in the same method. Most of those were relaxed by a learned potential and then loosely by DFT, which in a few left the potential's cell as it was.", "Without spin–orbit coupling, which lowers free atoms of Tl, Pb, Bi and Po, the cohesive energy is too high.", "The density takes Po's mass number as 209.", "Our list of phases has no other structure of this formula, so none was compared.", "Nearly all the compounds of Po from which the hull is built are copies of like elements' compounds, so a missing competing phase is likelier than usual.", "Polonium has no stable isotope, so this crystal is radioactive.", "Without spin–orbit coupling, the gap in r²SCAN+rVV10 of a compound of Pb, Bi or Po can be far wider than the real one, as it is in PbTe and Bi₂Te₃.", "With spin–orbit coupling a gap in r²SCAN+rVV10 is usually too narrow, so it needn't be nearer the real one than the gap without."], "caution": "Some of these results are doubtful; see the notes after them.", "structure": {"cell": {"a": 4.164, "c": 37.254}, "sites": [["In", "6c", 0, 0, 0.2549], ["Si", "6c", 0, 0, 0.3242], ["Po", "6c", 0, 0, 0.1208]], "relaxed_in": "r²SCAN+rVV10", "before_relaxation": {"source": "a guess, made by putting other elements into a structure that a learned potential had relaxed, and scaling its cell", "space_group": "R-3m", "cell": {"a": 4.414, "c": 38.075}, "sites": [["In", "6c", 0, 0, 0.2471], ["Si", "6c", 0, 0, 0.3198], ["Po", "6c", 0, 0, 0.1193]]}}, "values": {"formation_energy_eV_per_atom": -0.063, "energy_above_hull_meV_per_atom": 132, "cohesive_energy_eV_per_atom": 3.37, "band_gap_eV": 0.23, "gap_is_direct": true, "least_direct_gap_eV": 0.23, "density_g_per_cm3": 6.27, "volume_Å3_per_atom": 31.08, "magnetic_order": "none", "formation_energy_with_spin_orbit_eV_per_atom": -0.014, "band_gap_with_spin_orbit_eV": 0.0, "states_at_fermi_level_with_spin_orbit_per_eV_per_atom": 0.007, "dimensions_of_bonding": 2, "is_polar": false, "nearest_neighbours_Å": {"Si–Si": 2.5, "In–Si": 2.58, "In–Po": 2.88}, "neighbours": {"In": "1 Si at 2.58 Å and 3 Po at 2.88 Å", "Si": "3 Si at 2.50 Å and 1 In at 2.58 Å", "Po": "3 In at 2.88 Å"}, "lowest_mixture_of_other_formulas": [{"formula": "InPo", "space_group": "R3m", "share_of_atoms": 0.667, "formation_energy_eV_per_atom": -0.292, "structure_is_by_analogy": true}, {"formula": "Si", "share_of_atoms": 0.333}], "energy_above_that_mixture_meV_per_atom": 132}, "notes_on_the_results": {"notes": ["DFT reaches this structure both by itself and after a learned potential has taken the relaxation's first steps. No distortion of lower symmetry was looked for, except any that an order of spins or orbitals brings, so the crystal may be unstable against one.", "The values with spin–orbit coupling rest on a further run, with no atom moved. All the others leave it out. In our tests on six compounds, our DFT code and VASP differed by 0.01 eV per atom on average in the coupling's effect on the formation energy. The states at the Fermi level that it has with the coupling are averaged over about 0.1 eV, and the mesh of k-points doesn't resolve so few.", "With a gap as narrow as this crystal's, r²SCAN+rVV10 can put the wrong valley lowest, as it does in Ge.", "The strongest bonds, judged by their lengths, form layers, and the shortest contact between those is Po–Po at 4.18 Å.", "The formation energy is relative to fcc In, diamond Si and simple cubic Po.", "No moments survive from a start with parallel spins.", "The band gap is direct, at the zone-boundary point k = (0, 0, 1.5). Here k is in the reciprocal axes of the conventional cell.", "With spin–orbit coupling it has no gap, as the valence and conduction bands touch."]}, "run_times": {"relaxation_and_ground_state": ["The learned potential PET-MAD, first guess at the structure, which DFT may not use (6 atoms): 14 s on 4 vCPUs (AMD EPYC).", "Our DFT code, r²SCAN+rVV10 single point, 5 runs (6 atoms): from 7 s (100 k-points, light settings) to 38 s (64 k-points, spin-polarised) on 4 vCPUs (Intel Xeon), summing to 2.0 min.", "Our DFT code, r²SCAN+rVV10 relaxation, 3 runs (6 atoms): from 98 s (100 k-points, 7 steps) to 3.2 min (98 k-points, 15 steps) on 4 vCPUs (Intel Xeon), summing to 6.8 min.", "Our DFT code, r²SCAN+rVV10 relaxation (6 atoms, 225 k-points, 7 steps): 46 s on 16 vCPUs (Intel Xeon).", "Our DFT code, r²SCAN+rVV10 single point with band energies, 3 runs (6 atoms, 128 k-points): from 19 s (bands at 15 k-points) to 27 s (bands at 89 k-points) on 4 vCPUs (Intel Xeon), summing to 69 s.", "Our DFT code, r²SCAN+rVV10+SOC single point with band energies, 2 runs (6 atoms, 100 k-points): 9 s (bands at 7 k-points) and 3.2 min (with a search for the band edges over many further k-points) on 16 vCPUs (AMD EPYC).", "Our DFT code, r²SCAN+rVV10+SOC single point with density of states (6 atoms, 98 k-points, 784-point k-mesh for the density of states): 22 s on 16 vCPUs (AMD EPYC).", "Together these used 1.9 vCPU-hours."]}}